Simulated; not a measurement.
{"formula": "Sr5SnSe6", "space_group": "C2/m", "property": "Seebeck coefficient against doping and temperature", "of": {"carriers": "electrons"}, "method": {"name": "Boltzmann equation at a constant relaxation time, on HSE06's bands with spin–orbit coupling, as our own script fitted them to its levels and r²SCAN's", "program": "The DFT code and BoltzTraP2 26.3.1", "known_error": "In our only tests with gaps over 1 eV in r²SCAN, on three oxides and TiCoSb, whose gaps reach 2.2 eV, it fell short of all 14 measured coefficients, typically by a third."}, "notes": ["BoltzTraP2 interpolated the bands from 445 k-points that symmetry leaves distinct, and misses further points near the edges by about 2 meV.", "Each mass is that of one parabolic band with as many electrons and the same conductivity or Seebeck coefficient.", "The values without an axis are for grains of all orientations side by side. In so low a symmetry the axes are the conductivity's principal ones, which are found anew at each doping and temperature.", "While one sign of carrier conducts, the coefficient depends on how the relaxation time changes with energy, and not on its length. The second set of values has scattering in proportion to the density of states, which in doped crystals missed measurements by more, nearly always falling short, and sometimes had the wrong sign.", "The highest power factor is sought among the dopings of 10¹⁷ to 10²¹ per cm³ that give the coefficient the carriers' own sign, and leave the Fermi level within 0.5 eV of the gap.", "Doping only moves the Fermi level in the static crystal's bands, which is crude at 10²¹ per cm³. Phonon drag and polarons are left out, and whether the crystal can be so doped or so heated isn't calculated.", "The remaining notes are on the crystal's structure and ground state.", "The gap in r²SCAN+rVV10 is typically 20 to 30% too narrow, by our tests."], "structure": {"cell": {"a": 7.608, "b": 13.177, "c": 7.607, "beta": 109.46}, "sites": [["Sr", "2a", 0, 0, 0], ["Sr", "4g", 0, 0.3343, 0], ["Sr", "4h", 0, 0.1669, 0.5], ["Sn", "2d", 0, 0.5, 0.5], ["Se", "4i", 0.2522, 0, 0.7477], ["Se", "8j", 0.2479, 0.3349, 0.7483]], "relaxed_in": "r²SCAN+rVV10", "starting_structure": "a calculated one from the Alexandria database"}, "values": {"net_doping_per_cm3": [1e+18, 1e+19, 1e+20, 1e+21], "seebeck_coefficient_microvolt_per_K": {"300 K": [-491, -295, -121, -26], "600 K": [-580, -382, -193, -50], "900 K": [-630, -432, -238, -75]}, "seebeck_coefficient_with_scattering_by_density_of_states_microvolt_per_K": {"300 K": [-444, -250, -88, -11], "600 K": [-534, -337, -153, -18], "900 K": [-583, -385, -194, -28]}, "seebeck_coefficient_by_axis_microvolt_per_K": {"best conducting": {"300 K": [-491, -295, -121, -29], "600 K": [-580, -383, -194, -59], "900 K": [-633, -435, -243, -87]}, "second": {"300 K": [-491, -295, -121, -23], "600 K": [-581, -383, -195, -42], "900 K": [-630, -432, -237, -64]}, "third": {"300 K": [-490, -295, -121, -25], "600 K": [-579, -381, -192, -48], "900 K": [-627, -429, -235, -73]}}, "conductivity_over_relaxation_time_1e18_per_ohm_m_s": {"300 K": [0.071, 0.71, 7.0, 63], "600 K": [0.069, 0.69, 6.9, 60], "900 K": [0.067, 0.67, 6.6, 56]}, "conductivity_over_relaxation_time_by_axis_1e18_per_ohm_m_s": {"best conducting": {"300 K": [0.071, 0.71, 7.0, 67], "600 K": [0.07, 0.7, 6.9, 65], "900 K": [0.068, 0.68, 6.7, 61]}, "second": {"300 K": [0.071, 0.7, 7.0, 64], "600 K": [0.069, 0.69, 6.8, 60], "900 K": [0.067, 0.67, 6.6, 54]}, "third": {"300 K": [0.07, 0.7, 6.9, 57], "600 K": [0.069, 0.69, 6.8, 56], "900 K": [0.066, 0.66, 6.5, 52]}}, "fermi_level_above_the_conduction_band_bottom_eV": {"300 K": [-0.08, -0.02, 0.07, 0.36], "600 K": [-0.22, -0.1, 0.04, 0.35], "900 K": [-0.38, -0.2, 0.0, 0.33]}, "conductivity_mass_in_electron_masses": {"300 K": [0.4, 0.4, 0.4, 0.45], "600 K": [0.41, 0.41, 0.41, 0.47], "900 K": [0.42, 0.42, 0.43, 0.51]}, "seebeck_mass_in_electron_masses": {"300 K": [0.98, 0.98, 0.98, 0.85], "600 K": [0.98, 0.98, 0.98, 0.84], "900 K": [0.96, 0.96, 0.95, 0.86]}, "highest_power_factor_over_relaxation_time_1e10_W_per_m_K2_s": {"300 K": 10, "600 K": 28, "900 K": 45}, "doping_at_that_power_factor_per_cm3": {"300 K": 9e+19, "600 K": 2e+20, "900 K": 3e+20}, "seebeck_coefficient_at_that_power_factor_microvolt_per_K": {"300 K": -128, "600 K": -140, "900 K": -155}, "gap_of_these_bands_eV": 2.68}, "ground_state": {"method": "r²SCAN+rVV10", "program": "dft", "energy_above_hull_meV_per_atom": 24, "magnetic_order": "none"}, "notes_on_the_results": {"notes": ["The bands are r²SCAN's, corrected by a fit to HSE06's own levels at 38 k-points. Near the edges the fit misses a point that is left out of it by about 1 meV, on average.", "The bands have a gap of 2.68 eV, against a gap of 2.33 eV in r²SCAN with spin–orbit coupling.", "Within 0.3 eV of their bottom, the conduction bands have minima at the zone-boundary point k = (0, 1, 0) (one valley) and at the zone-boundary point k = (0.5, 0.5, −0.5) (2 valleys). Here k is in the reciprocal axes of the conventional cell. Valleys with a barrier of under 15 meV between them count as one."]}, "run_times": {"this_property": ["r²SCAN single point, 2 runs (12 atoms): 10 s (3×3×3 k-mesh) and 20 s (5×5×5 k-mesh) on 4 vCPUs (AMD EPYC).", "r²SCAN single point with band energies, 2 runs (12 atoms, 3×3×3 k-mesh): 9 s (bands at 61 k-points) and 12 s (bands at 73 k-points) on 16 vCPUs (AMD EPYC).", "r²SCAN single point with band energies (12 atoms, 3×3×3 k-mesh, bands at 15 k-points): 14 s on 4 vCPUs (AMD EPYC).", "r²SCAN+SOC single point with band energies, 8 runs (12 atoms, 3×3×3 k-mesh): from 10 s (bands at 9 k-points) to 2.4 min (bands at 85 k-points) on 16 vCPUs, summing to 6.8 min.", "Gaussian-process model of a hybrid's correction to the bands, 3 runs: 2 to 3 s each on 4 vCPUs (AMD EPYC), summing to 7 s.", "HSE06+SOC single point with band energies, 4 runs (12 atoms, 18 k-points, light settings): from 1.7 min (bands at 6 k-points) to 3.2 min (bands at 9 k-points) on 32 vCPUs (Intel Xeon), summing to 9.5 min.", "BoltzTraP2, band interpolation and Boltzmann transport (12 atoms, 9 bands, 445 irreducible k-points): 9 s on 4 vCPUs (AMD EPYC).", "BoltzTraP2, band interpolation and search for valleys (12 atoms, 9 bands, 445 irreducible k-points): 6 s on 4 vCPUs (AMD EPYC).", "Together these used 7.1 vCPU-hours."]}}